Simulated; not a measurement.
{"formula": "Ca4Bi2O", "space_group": "P2_1/m", "property": "refractive index and optical absorption", "method": {"name": "r²SCAN with spin–orbit coupling, by independent particles, with the shift that would give HSE06's gap without the coupling, and without excitons, local fields or phonons", "program": "dft", "known_error": "In our tests it missed 15 measured gaps of compounds of Tl, Pb or Bi by 0.4 eV on average, mostly too low, and eight refractive indices were 4% too high."}, "notes": ["Each transition is smeared by 0.1 eV, which limits how well an onset is placed.", "The remaining notes are on the crystal's structure and ground state.", "The ground state's two gaps alone don't show whether spin–orbit coupling has inverted the bands.", "Without spin–orbit coupling, the gap in r²SCAN+rVV10 of a compound of Pb, Bi or Po can be far wider than the real one, as it is in PbTe and Bi₂Te₃.", "With spin–orbit coupling a gap in r²SCAN+rVV10 is usually too narrow, unless the bands are inverted, so it needn't be nearer the real one than the gap without."], "caution": "Some of these results are doubtful; see the notes after them.", "values": {"refractive_index_at_long_wavelengths": 3.77, "electronic_permittivity": 14.2, "refractive_index_at_589_nm": 3.66, "refractive_index_at_589_nm_by_polarisation": {"nearly perpendicular to the ab plane": 3.53, "at 8° from a": 3.66, "along b": 3.81}, "birefringence_at_long_wavelengths": 0.547, "birefringence_at_589_nm": 0.282, "abbe_number": null, "onset_of_direct_absorption_at_1_per_μm_eV": 0.19, "onset_above_band_gap_eV": 0.0, "onset_of_direct_absorption_at_10_per_μm_eV": 1.62, "direct_absorption_at_589_nm_per_μm": 23, "efficiency_of_an_ideal_solar_cell_0.5_μm_thick_by_direct_absorption_percent": 1.2}, "structure": {"cell": {"a": 6.588, "b": 6.947, "c": 9.338, "beta": 110.27}, "sites": [["Ca", "2e", 0.1778, 0.25, 0.0405], ["Ca", "2e", 0.7329, 0.25, 0.6579], ["Ca", "4f", 0.2408, 0.0109, 0.73], ["Bi", "2e", 0.2287, 0.25, 0.4146], ["Bi", "2e", 0.6628, 0.25, 0.9703], ["O", "2e", 0.0762, 0.25, 0.7874]], "relaxed_in": "r²SCAN+rVV10", "starting_structure": "a calculated one from the Alexandria database"}, "ground_state": {"method": "r²SCAN+rVV10", "program": "dft", "energy_above_hull_meV_per_atom": 96, "magnetic_order": "none"}, "notes_on_the_results": {"notes": ["Every transition is moved up by 0.01 eV, which without the coupling would make the least direct gap 0.57 eV, as in HSE06. The coupling narrows r²SCAN's least direct gap by 0.38 eV, to 0.18 eV, which the shift makes 0.19 eV. It narrows r²SCAN's band gap by 0.38 eV, and the same change turns the 0.57 eV in HSE06 into 0.19 eV.", "Some polarisation reaches 1 per μm at 0.19 eV, but from 0.31 to 0.46 eV none does, and only at 0.69 eV do they all. The first polarisation lies at 30° from a and the last at 33° from c, 47° apart. In between, the strongest absorption falls back to 0.18 per μm, at 0.38 eV.", "Up to 7 eV, the mean ε₂, smoothed, has a peak of 12 at 2.9 eV.", "Light of 589 nm lies above the direct gap, so the index there is the real part of a complex one, which we haven't tested and which can change fast with the wavelength. The mean index doesn't rise from 656 nm to 486, where it is 3.62 and 3.42, so it has no Abbe number.", "Sunlight (AM1.5G) offers 69.0 mA/cm² above the band gap of 0.19 eV, of which a film 500 nm thick on a mirror, with no reflection at its front, absorbs 64.7. With only the radiative loss of a perfect absorber with that gap, a film's efficiency would be 1.2%.", "Without the coupling, by the same functional and shift, absorption would reach 1 per μm at 0.90 eV, which is 0.33 eV above its band gap of 0.57 eV; the spread between polarisations would be 0.68 eV; at 589 nm the absorption would be 18 per μm and the index 3.85; a film's efficiency would be 15.0%.", "A weaker band lies below the main absorption, and the onset at 1 per μm may be either's.", "The remaining notes are on the crystal's structure and ground state.", "The crystal lies 96 meV per atom above another structure of this formula, one from the Materials Project in space group I4/mmm."]}, "run_times": {"this_property": ["r²SCAN single point, 2 runs (14 atoms): 16 s (24 k-points) and 34 s (96 k-points) on 4 vCPUs (AMD EPYC).", "r²SCAN single point with band energies (14 atoms, 60 k-points, bands at 120 k-points): 22 s on 16 vCPUs (AMD EPYC).", "r²SCAN single point with band energies (14 atoms, 60 k-points, bands at 5 k-points): 24 s on 4 vCPUs (AMD EPYC).", "HSE06 single point with band energies (14 atoms, 36 k-points, bands at 1 k-point): 27 s on 32 vCPUs (AMD EPYC).", "r²SCAN+SOC single point with band energies (14 atoms, 36 k-points, with a search for the band edges over many further k-points): 29 s on 16 vCPUs (AMD EPYC).", "r²SCAN+SOC ground state and band symmetries (14 atoms, 4×4×4 k-mesh): 2.1 min on 16 vCPUs (AMD EPYC).", "r²SCAN+SOC single point with independent-particle optics (14 atoms, 80 k-points, 640-point k-mesh for the optics, 222 empty bands): 27 min on 32 vCPUs (AMD EPYC).", "r²SCAN single point with independent-particle optics (14 atoms, 80 k-points, 640-point k-mesh for the optics, 111 empty bands): 2.5 min on 16 vCPUs (AMD EPYC).", "r²SCAN single point with independent-particle optics (14 atoms, 90 k-points, 111 empty bands): 28 min on 4 vCPUs (AMD EPYC).", "Together these used 18 vCPU-hours."]}}